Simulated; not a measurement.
{"formula": "RbScO2", "space_group": "R-3m", "property": "dielectric response", "method": {"name": "r²SCAN perturbation theory, at 0 K", "program": "dft", "known_error": "In our tests against measurements, in r²SCAN, electronic permittivities under 5, in transition metals' compounds, were typically 10% off (4 crystals), and static ones under 20 were 4% off (85, mostly measured at room temperature)."}, "notes": ["The indices and the reflectance, at normal incidence, hold well below the gap and above the vibrations, and the polarisability is by Clausius and Mossotti's relation. A single permittivity is a mean over directions, and the single index and the reflectance follow from the mean electronic permittivity. The principal indices are listed lowest first, and the birefringence is their spread.", "Tensors have x along a and y in the plane of a and b, and a Born tensor is that of the atom at its site's listed position, with a row for each direction of the field.", "The listed frequencies are harmonic, at Γ and transverse, with each degenerate set given once. Stability away from Γ wasn't calculated.", "The remaining notes are on the crystal's structure and ground state.", "The gap in r²SCAN is typically 20 to 30% too narrow, by our tests."], "structure": {"cell": {"a": 3.25, "c": 19.21}, "sites": [["Rb", "3a", 0, 0, 0], ["Sc", "3b", 0, 0, 0.5], ["O", "6c", 0, 0, 0.2226]], "relaxed_in": "r²SCAN", "starting_structure": "a calculated one from the Materials Project"}, "values": {"static_permittivity": 17.3, "electronic_permittivity": 3.75, "ionic_permittivity": 13.5, "refractive_index": 1.94, "principal_refractive_indices": [1.849, 1.977, 1.977], "birefringence": 0.129, "reflectance_below_the_gap": 0.102, "electronic_polarisability_Å3_per_formula_unit": 6.68, "static_permittivity_tensor": [[20.9, 0, 0], [0, 20.9, 0], [0, 0, 10.0]], "electronic_permittivity_tensor": [[3.91, 0, 0], [0, 3.91, 0], [0, 0, 3.42]], "born_charges_e": [{"site": "Rb", "mean": 1.33, "tensor": [[1.07, 0, 0], [0, 1.07, 0], [0, 0, 1.84]]}, {"site": "Sc", "mean": 3.59, "tensor": [[4.22, 0, 0], [0, 4.22, 0], [0, 0, 2.32]]}, {"site": "O", "mean": -2.46, "tensor": [[-2.65, 0, 0], [0, -2.65, 0], [0, 0, -2.08]]}], "infrared_active_frequencies_cm-1": [93, 183, 253, 462], "permittivity_that_each_adds": [0.14, 1.51, 11.2, 0.69], "other_optical_frequencies_cm-1": [365, 526], "highest_polar_longitudinal_frequency_cm-1": 601}, "ground_state": {"method": "r²SCAN", "program": "dft", "energy_above_hull_meV_per_atom": 0, "magnetic_order": "none"}, "notes_on_the_results": {"notes": ["Of the 13.5 that the ions add to the mean permittivity, 11.2 comes from the vibration at 253 cm⁻¹ (kinetic energy 66% O and 34% Sc) and 1.51 from that at 183 cm⁻¹ (46% Rb, 35% O and 19% Sc). The lowest vibration that adds 0.1 or more is at 93 cm⁻¹ (47% Rb, 39% Sc and 15% O), and adds 0.14. The polar vibrations' mean frequency, weighted by what each adds and taken over inverse squares, is 238 cm⁻¹.", "The lowest optical vibration's kinetic energy is 47% Rb, 39% Sc and 15% O, and the highest one's 100% O.", "The structure's symmetry forbids piezoelectricity."]}, "run_times": {"this_property": ["r²SCAN DFPT Γ-point phonons, permittivity and Born charges with their ground state (4 atoms, 196 k-points, further k-points of its own for the field's response): 19 s on 4 vCPUs (AMD EPYC)."]}}